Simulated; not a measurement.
{"formula": "PdGe", "space_group": "Pnma", "property": "electron–phonon coupling and superconductivity", "method": {"name": "Harmonic phonons and their coupling to the electrons by linear response in r²SCAN, without spin–orbit coupling, and then the isotropic Eliashberg equations, with an assumed μ* of 0.13, the conventional value (arXiv:cond-mat/9604124), which we take at the phonons' root mean square energy", "program": "dft", "known_error": "In our tests on 39 superconductors it gave 0.3 to 5.5 times the measured transition temperature, and typically 1.3 times, on 20 its λ was typically 1.5 times the value inferred from experiment, and a few metals that hardly superconduct, or don't, got transitions of up to 12 K."}, "notes": ["The mesh of phonons stands for a supercell 11 Å wide. The electrons' smearing of 0.4 eV, with which the phonons were calculated, can hide a weak charge-density wave. For the sums over the Fermi surface, the phonons and their coupling were interpolated onto a much denser mesh.", "A transition temperature of zero means that none was found down to 0.1 K."], "structure": {"cell": {"a": 5.764, "b": 3.572, "c": 6.27}, "sites": [["Pd", "4c", 0.0032, 0.25, 0.191], ["Ge", "4c", 0.1853, 0.25, 0.5786]], "relaxed_in": "r²SCAN", "starting_structure": "a measured one from the Crystallography Open Database"}, "values": {"electron_phonon_coupling_lambda": 0.32, "lambda_by_the_element_that_moves": {"Pd": 0.19, "Ge": 0.13}, "three_lowest_branches_share_of_lambda_percent": 28, "most_strongly_coupled_share_of_the_zone_that_gives_half_of_lambda_percent": 44, "superconducting_temperature_K": 0.0, "superconducting_temperature_at_other_mu_star_K": {"0.10": 0.11, "0.16": 0}, "superconducting_temperature_anisotropic_K": 0.0, "sommerfeld_coefficient_with_phonon_enhancement_mJ_per_K2_per_mol_of_formula_units": 1.6, "states_of_both_spins_at_fermi_level_per_eV_per_atom": 0.26, "plasma_energy_eV": 5.2, "root_mean_square_fermi_speed_1e6_m_per_s": 0.8, "coupling_weighted_logarithmic_mean_phonon_energy_meV": 13, "coupling_weighted_root_mean_square_phonon_energy_meV": 15, "lambda_times_mean_square_phonon_energy_meV2": 75, "phonon_energy_below_which_half_of_lambda_lies_meV": 13, "highest_phonon_energy_meV": 29}, "ground_state": {"method": "r²SCAN", "program": "dft", "energy_above_hull_meV_per_atom": 0, "magnetic_order": "none"}, "notes_on_the_results": {"notes": ["With an eighth of the points on the mesh for the Fermi surface, λ comes out 2% higher. The full mesh's density of states is within 3% of the converged one. The phonons' own mesh wasn't refined. At q = (0, 0, 0.5), q = (0, 0.5, 0.5), q = (0.5, 0, 0) and q = (0.5, 0.5, 0) in the reciprocal axes of the cell that is given, where a distortion would double the primitive cell, the phonons are merely interpolated, so an instability there could be missed."]}, "run_times": {"this_property": ["r²SCAN single point, 2 runs (8 atoms): 9 s (72 k-points) and 19 s (672 k-points) on 4 vCPUs (AMD EPYC).", "r²SCAN relaxation (8 atoms, 320 k-points, 6 steps): 10 s on 16 vCPUs (AMD EPYC).", "r²SCAN DFPT electron–phonon coupling with its ground state, Boltzmann resistivity and Eliashberg equations (8 atoms, 216 k-points, 8-point q-mesh, 4,096-point fine k- and q-mesh): 27 min on 60 vCPUs (Intel Xeon).", "Together these used 27 vCPU-hours."]}}